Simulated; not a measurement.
{"formula": "ZrO2", "space_group": "Fm-3m", "property": "the electronic and static permittivities, Born charges and optical vibrations at Γ", "method": {"name": "the dielectric response, starting from the crystal as relaxed in r²SCAN+D4", "program": "our DFT code", "run_in": "r²SCAN+D4", "as_run": ["Our DFT code calculated the response to a field by perturbation theory in r²SCAN, and the vibrations at Γ from displacements in r²SCAN+D4, for the relaxed crystal."], "by_quantity": ["birefringence: r²SCAN, of the electrons alone, at long wavelengths; in size", "electronic permittivity: r²SCAN", "refractive index: r²SCAN, of the electrons alone, at long wavelengths"], "in_general": "Perturbation theory gives the electronic permittivity and, except in most magnets, the Born charges. Where it can't take the ground state's functional, another stands in. Harmonic vibrations give the ions' part. Against measurements, r²SCAN's electronic permittivity was typically 5% off (HSE06's 2%), at worst 31% high or 66% low, and the top frequency 3%. Across 120 crystals, r²SCAN's static permittivity was typically 4% off below 20, and 21% above. Our DFT code gives the electrons' response and force constants. A repeat uses VASP. Our own scripts take slopes where runs give only forces or Berry phases, impose symmetry and sum rules, find the modes, and apply Gonze and Lee's formulas.", "caveats": ["Pure ZrO₂ is cubic only when very hot. Cubic crystals measured at room temperature usually hold Y or Ca, with O vacancies. This is the pure oxide."]}, "notes": ["Our DFT code calculated the response to a field by perturbation theory in r²SCAN, and the vibrations at Γ from displacements in r²SCAN+D4, for the relaxed crystal."], "values": {"electronic_permittivity": "5.31 (in r²SCAN)", "static_permittivity": 38.7, "refractive_index": "2.305 (in r²SCAN)", "birefringence": "0 (in r²SCAN)", "lowest_optical_vibration_at_Γ_in_cm⁻¹": 248, "highest_vibration_at_Γ_without_the_longitudinal_shift_in_cm⁻¹": 579, "highest_vibration_at_Γ_with_the_longitudinal_shift_in_cm⁻¹": 669}, "structure": {"cell": {"a": 5.08}, "sites": [["Zr", "4a", 0, 0, 0], ["O", "8c", 0.25, 0.25, 0.25]], "relaxed_in": "r²SCAN+D4", "starting_structure": "a measured one from the Crystallography Open Database"}, "notes_on_the_results": {"notes": ["Electronic permittivity ε∞, with the ions held: 5.31. Well below the gap and above the vibrations, the mean gives a refractive index of 2.305.", "Born charges in e, as means over directions: Zr +5.69, O −2.84.", "Static permittivity, with the ions free and the cell held: 38.7. The ions' part comes from the vibration at 248 cm⁻¹, whose kinetic energy is 74% O and 26% Zr.", "Optical vibrations at Γ, without the longitudinal shift, in cm⁻¹: 248* (×3), 579 (×3). Those marked * are infrared-active. The lowest one's kinetic energy is 74% O and 26% Zr, and the highest one's 100% O. With the field that a long polar wave brings, the highest frequency in any direction is 669 cm⁻¹, and that vibration's kinetic energy is 74% O and 26% Zr."]}, "run_times": {"this_calculation": ["Our DFT code, r²SCAN+D4 finite-difference Γ-point phonons with their ground state (3 atoms, 7×7×7 k-mesh): 5 s on 4 vCPUs (Intel Xeon).", "Our DFT code, r²SCAN DFPT permittivity and Born charges with their ground state (3 atoms, 7×7×7 k-mesh): 6 s on 4 vCPUs (Intel Xeon).", "Together these used 44 vCPU-seconds."]}}